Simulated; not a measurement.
{"formula": "In2GeTe4", "space_group": "I-4", "property": "Pockels effect", "method": {"name": "r²SCAN perturbation theory for χ⁽²⁾, the Raman tensors and the Born charges, and r²SCAN+rVV10 finite displacements for the vibrations at Γ, in a clamped cell at 0 K and at low optical frequency", "program": "The DFT code, with our own scripts for combining those by Veithen, Gonze and Ghosez's formula", "known_error": "In our tests on three crystals whose gaps in r²SCAN are under 1.5 eV, CdSe's r was 0.9 times the measured one, GaAs's 1.4 times, and CuCl's had the wrong sign."}, "notes": ["r is in Voigt's notation, with x, y and z along a, b and c. Symmetry gives the entries that aren't listed, and all change sign in the inverted crystal.", "Each largest value is over all polarisations of the light and directions of the field. The field's sense, which isn't given, is the one that makes r positive, and its parts' signs follow that.", "A field E changes the refractive index n by −n³rE/2.", "The values leave out spin–orbit coupling.", "The remaining notes are on the crystal's structure and ground state.", "Without spin–orbit coupling, a narrow gap in r²SCAN+rVV10 of a compound of Sb, Te, Hg or Tl can be too wide as well as too narrow."], "caution": "The crystal's structure or ground state is in some doubt; see the notes after the results.", "structure": {"cell": {"a": 6.387, "c": 12.404}, "sites": [["In", "2a", 0, 0, 0], ["In", "2c", 0, 0.5, 0.25], ["Ge", "2b", 0, 0, 0.5], ["Te", "8g", 0.2203, 0.7337, 0.8598]], "relaxed_in": "r²SCAN+rVV10", "starting_structure": "a calculated one from the Open Quantum Materials Database"}, "values": {"largest_r_pm_per_V": 27.8, "largest_n3r_pm_per_V": 991, "largest_n3r_over_the_permittivity_along_the_field_pm_per_V": 44.3, "of_the_largest_r": {"light_polarised": "at θ = 46° from z and φ = 6° from x", "field": "at θ = 80° from z and φ = −34° from x", "electrons_part_pm_per_V": 6.55, "ions_part_pm_per_V": 21.2, "clamped_permittivity_along_the_field": 22.7, "vibrations_that_give_most": [{"frequency_cm-1": 23, "part_pm_per_V": 21.2, "kinetic_energy": "83% on Te"}]}, "of_the_largest_n3r_over_the_permittivity": {"light_polarised": "at θ = 47° from z and φ = 5° from x", "field": "at θ = 67° from z and φ = −33° from x", "refractive_index": 3.292, "r_pm_per_V": 27.0, "electrons_part_pm_per_V": 7.01, "ions_part_pm_per_V": 20.0, "clamped_permittivity_along_the_field": 21.8, "vibrations_that_give_most": [{"frequency_cm-1": 23, "part_pm_per_V": 19.8, "kinetic_energy": "83% on Te"}]}, "r_pm_per_V": {"r51": -24.2, "r41": 12.9, "r13": -9.02, "r63": -1.82}, "electrons_parts_pm_per_V": {"r51": -7.05, "r41": -0.41, "r13": -7.1, "r63": -0.41}, "ions_parts_pm_per_V": {"r51": -17.1, "r41": 13.3, "r13": -1.92, "r63": -1.4}, "refractive_indices_for_light_polarised": {"across c": 3.287, "along c": 3.299}}, "ground_state": {"method": "r²SCAN+rVV10", "program": "dft", "energy_above_hull_meV_per_atom": 111, "magnetic_order": "none"}, "notes_on_the_results": {"notes": ["The electrons' response keeps r²SCAN's own gap, which is about 0.8 eV on its k-mesh, though a mesh can miss the band edges. The cell is clamped, as above its acoustic resonances, so the part that a piezoelectric strain adds is left out.", "An assumed error of 0.06 eV/Å² in the force constants could change the largest r by about 5.74 pm/V.", "The product n³r is largest for about the same light and field as r.", "An assumed error of 0.06 eV/Å² in the force constants could change the r in the largest n³r over the permittivity by about 5.37 pm/V.", "The remaining notes are on the crystal's structure and ground state.", "In a separate calculation of its elastic constants at 0 K, a strain lowered the structure's energy, so it came out mechanically unstable. These values are for it undistorted."]}, "run_times": {"this_property": ["r²SCAN DFPT Raman tensors and χ⁽²⁾ with their ground state (7 atoms, 4×4×4 k-mesh, 6×6×6 k-mesh for the density and further k-points of its own for the field's response): 3.0 min on 16 vCPUs (AMD EPYC).", "r²SCAN+rVV10 finite-difference Γ-point phonons with their ground state, 2 runs (7 atoms): 81 s (5×5×5 k-mesh) and 3.5 min (432 k-points) on 16 vCPUs (AMD EPYC).", "r²SCAN DFPT permittivity and Born charges with their ground state (7 atoms, 5×5×5 k-mesh, further k-points of its own for the field's response): 26 s on 16 vCPUs (AMD EPYC).", "Together these used 2.2 vCPU-hours."]}}